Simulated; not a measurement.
{"formula": "InSb2Te", "space_group": "P4/mmm", "property": "relaxed structure and formation energy", "method": {"name": "r²SCAN+rVV10", "program": "dft", "known_error": "On compounds with a large volume per atom in our tests, it missed measured formation enthalpies by 0.06 eV per atom and volumes by 1.7% on average. Its competing phases and elements may have used any of our builds. Put on one zero, their energies agreed within 0.13 meV per atom in nine of ten, but about one magnetic run in fifty ended in another state."}, "notes": ["A learned potential took the relaxation's first steps, and DFT finished it. No distortion of lower symmetry was looked for, except any that an order of spins or orbitals brings, so the crystal may be unstable against one.", "The values with spin–orbit coupling rest on a further run, with no atom moved. All the others leave it out.", "The hull is built from a list of measured and predicted phases of these elements, in the same method. Most of those were relaxed by a learned potential and then loosely by DFT, which in a few left the potential's cell as it was.", "The states at the Fermi level are averaged over about 0.1 eV.", "A label such as Sb1 counts that element's sites, in the structure's order.", "The formation energy is relative to fcc In, rhombohedral Sb and trigonal Te.", "Our list of phases has no other structure of this formula, so none was compared."], "values": {"formation_energy_eV_per_atom": -0.145, "energy_above_hull_meV_per_atom": 74, "cohesive_energy_eV_per_atom": 2.83, "band_gap_eV": 0.0, "states_at_fermi_level_per_eV_per_atom": 0.48, "unenhanced_sommerfeld_coefficient_mJ_per_K2_per_mol_of_atoms": 1.14, "density_g_per_cm3": 6.91, "volume_Å3_per_atom": 29.19, "magnetic_order": "none", "formation_energy_with_spin_orbit_eV_per_atom": -0.141, "band_gap_with_spin_orbit_eV": 0.0, "states_at_fermi_level_with_spin_orbit_per_eV_per_atom": 0.49, "dimensions_of_bonding": 3, "is_polar": false, "nearest_neighbours_Å": {"In–Sb": 3.05, "Sb–Te": 3.05}, "neighbours": {"In": "2 Sb at 3.05 Å and 4 Te at 3.09 Å", "Sb1": "2 In at 3.05 Å and 4 Sb at 3.09 Å", "Sb2": "2 Te at 3.05 Å and 4 Sb at 3.09 Å", "Te": "2 Sb at 3.05 Å and 4 In at 3.09 Å [TeSb₂In₄ octahedron]"}, "lowest_mixture_of_other_formulas": [{"formula": "InTe", "space_group": "R3m", "share_of_atoms": 0.5, "formation_energy_eV_per_atom": -0.439, "structure_is_by_analogy": true}, {"formula": "Sb", "share_of_atoms": 0.5}], "energy_above_that_mixture_meV_per_atom": 74}, "structure": {"cell": {"a": 4.377, "c": 6.096}, "sites": [["In", "1a", 0, 0, 0], ["Sb", "1b", 0, 0, 0.5], ["Sb", "1d", 0.5, 0.5, 0.5], ["Te", "1c", 0.5, 0.5, 0]], "relaxed_in": "r²SCAN+rVV10", "before_relaxation": {"source": "a calculated one from the Alexandria database", "space_group": "P4/mmm", "cell": {"a": 4.467, "c": 6.1}, "sites": [["In", "1a", 0, 0, 0], ["Sb", "1b", 0, 0, 0.5], ["Sb", "1d", 0.5, 0.5, 0.5], ["Te", "1c", 0.5, 0.5, 0]]}}, "notes_on_the_results": {"notes": ["Through its 4 Te, In shares edges with 4 In, and corners with 4 In (In–Te–In 180°). That count leaves out Sb.", "No moments survive from a start with parallel spins."]}, "run_times": {"relaxation_and_ground_state": ["The learned potential PET-MAD, first guess at the structure, which DFT may not use (4 atoms): 10 s on 4 vCPUs (AMD EPYC).", "r²SCAN+rVV10 single point, 3 runs (4 atoms): from 4 s (256 k-points, light settings) to 9 s (72 k-points, spin-polarised) on 4 vCPUs (AMD EPYC 9R45), summing to 18 s.", "r²SCAN+rVV10 relaxation, 2 runs (4 atoms, 5 steps): 10 s (300 k-points) and 30 s (1,792 k-points) on 4 vCPUs (Intel Xeon 6975P-C).", "r²SCAN+rVV10 single point with band energies (4 atoms, 392 k-points, bands at 186 k-points): 12 s on 4 vCPUs (Intel Xeon 6975P-C).", "r²SCAN+rVV10 single point with density of states (4 atoms, 1,372 k-points): 11 s on 4 vCPUs (Intel Xeon 6975P-C).", "r²SCAN+rVV10+SOC single point with density of states (4 atoms, 1,372 k-points): 3 s on one H100 GPU.", "Together these used 6.1 vCPU-minutes and 3 s of an H100."]}}